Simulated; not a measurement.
{"formula": "Zr2TiS6", "space_group": "C2/m", "property": "phonon spectrum", "method": {"name": "harmonic phonons by finite displacements in r²SCAN+rVV10", "program": "The DFT code for the forces and phonopy 4.13 for the interpolation, with our own scripts for the force constants and sums", "known_error": "In our tests of r²SCAN on insulators without moments, the highest optical frequency at Γ, without any longitudinal shift, was typically 1.3% from the measured one (91 crystals) and the entropy at 298 K 1.2% (62), with nine in ten within about 6 and 4%, but one soft polar mode was 30% too low."}, "notes": ["The force constants are from frozen waves at 6 distinct wavevectors, on a superlattice that is at least 7 Å across.", "The LO–TO splitting is from Born charges and ε∞ found by perturbation theory with r²SCAN.", "The optical frequencies at Γ are without the shift of the longitudinal modes.", "The sums over the modes are given whether or not the crystal survives to each temperature, and leave out anharmonicity and thermal expansion.", "An instability between the calculated wavevectors could be missed, as could a weak one to a uniform strain.", "The Debye temperature is that of a Debye spectrum with the same mean frequency, and can lie far from the usual one, which rests on the sound waves.", "The dispersion's lines are in the reciprocal axes of the conventional cell, and run from Γ up to the wave that doubles the primitive cell. A point with * is interpolated, which is least sure for the lowest branches, and can make a real mode imaginary. At ζ = 0 the longitudinal modes have their shift for that direction. On a superlattice under 10 Å across, a low mode with * can be off by half or more, as one was in our test of HfVGe.", "Wavevectors q are in the reciprocal axes of the conventional cell."], "caution": "Some of these results are doubtful; see the notes after them.", "structure": {"cell": {"a": 13.212, "b": 3.594, "c": 8.53, "beta": 105.11}, "sites": [["Zr", "4i", 0.3338, 0, 0.6734], ["Ti", "2a", 0, 0, 0], ["S", "4i", 0.0252, 0, 0.2927], ["S", "4i", 0.3074, 0, 0.3625], ["S", "4i", 0.3699, 0, 0.9804]], "relaxed_in": "r²SCAN+rVV10", "starting_structure": "a calculated one from the Alexandria database"}, "values": {"has_imaginary_modes": false, "highest_frequency_cm-1": 371, "optical_frequencies_at_gamma_cm-1": [54, 60, 87, 98, 130, 144, 167, 188, 189, 201, 224, 250, 256, 256, 260, 263, 294, 302, 309, 324, 324, 342, 348, 352], "highest_longitudinal_frequency_at_gamma_cm-1": 369, "frequencies_at_zone_boundary_cm-1": {"q = (1, 0, 1/2)": [30, 30, 56, 61, 66, 86, 99, 134, 150, 173, 192, 193, 204, 222, 248, 253, 257, 257, 263, 290, 295, 310, 321, 322, 356, 356, 371], "q = (1/2, 1/2, 0)": [33, 66, 67, 103, 130, 150, 178, 191, 192, 200, 224, 225, 226, 240, 250, 259, 263, 275, 282, 295, 298, 313, 324, 326, 338, 340, 340], "q = (1/2, 1/2, 1/2)": [34, 67, 70, 103, 132, 151, 180, 191, 194, 201, 222, 225, 226, 240, 248, 260, 264, 274, 281, 295, 296, 312, 324, 326, 338, 340, 346], "q = (0, 0, 1/2)": [37, 39, 49, 61, 79, 79, 105, 111, 138, 188, 188, 205, 223, 248, 255, 255, 258, 273, 280, 311, 319, 321, 327, 329, 338, 344, 363], "q = (1, 0, 0)": [49, 53, 54, 66, 80, 83, 104, 110, 141, 191, 195, 208, 221, 248, 252, 255, 256, 269, 273, 295, 310, 315, 325, 336, 346, 349, 354]}, "dispersion_cm-1": {"(ζ, 0, 0)": {"ζ = 0": [0, 0, 0, 54, 60, 87, 98, 130, 167, 180, 189, 201, 224, 250, 255, 256, 260, 261, 269, 294, 309, 316, 324, 325, 347, 348, 361], "ζ = 1/2*": [32, 36, 55, 57, 57, 85, 92, 135, 143, 190, 193, 204, 223, 245, 252, 254, 258, 267, 271, 295, 308, 320, 326, 331, 343, 348, 360], "ζ = 1": [49, 53, 54, 66, 80, 83, 104, 110, 141, 191, 195, 208, 221, 248, 252, 255, 256, 269, 273, 295, 310, 315, 325, 336, 346, 349, 354]}, "(0, ζ, 0)": {"ζ = 0": [0, 0, 0, 60, 87, 91, 98, 144, 167, 168, 188, 201, 224, 250, 255, 255, 260, 263, 294, 302, 309, 324, 324, 342, 344, 348, 352], "ζ = 1/2*": [35, 66, 68, 112, 122, 150, 179, 191, 195, 200, 215, 227, 228, 239, 253, 254, 266, 273, 285, 290, 303, 312, 323, 332, 335, 339, 341], "ζ = 1": [49, 53, 54, 66, 80, 83, 104, 110, 141, 191, 195, 208, 221, 248, 252, 255, 256, 269, 273, 295, 310, 315, 325, 336, 346, 349, 354]}, "(0, 0, ζ)": {"ζ = 0": [0, 0, 0, 54, 60, 87, 98, 130, 167, 180, 189, 201, 224, 250, 255, 256, 260, 263, 294, 298, 309, 316, 324, 325, 344, 348, 367], "ζ = 1/4*": [20, 33, 50, 56, 56, 84, 90, 134, 147, 185, 188, 203, 223, 248, 254, 255, 259, 270, 285, 308, 312, 319, 323, 329, 341, 347, 365], "ζ = 1/2": [37, 39, 49, 61, 79, 79, 105, 111, 138, 188, 188, 205, 223, 248, 255, 255, 258, 273, 280, 311, 319, 321, 327, 329, 338, 344, 363]}}, "density_of_states": {"bin_width_cm-1": 20, "percent_of_modes": [0, 1, 4, 7, 4, 3, 3, 3, 4, 8, 6, 7, 8, 9, 6, 11, 8, 6, 1]}, "mean_frequency_cm-1": 222, "mean_frequency_by_element_cm-1": {"Zr": 154, "Ti": 182, "S": 251}, "debye_temperature_of_the_mean_frequency_K": 426, "widest_gap_cm-1": 0, "zero_point_energy_meV_per_atom": 41.3, "vibrational_free_energy_meV_per_atom": {"50 K": 41, "100 K": 38, "200 K": 24, "298 K": -1, "600 K": -116, "1000 K": -328}, "vibrational_entropy_J_per_K_mol_atoms": {"50 K": 2.6, "100 K": 8.1, "200 K": 19.4, "298 K": 27.8, "600 K": 44.3, "1000 K": 56.8}, "isochoric_heat_capacity_J_per_K_mol_atoms": {"50 K": 4.7, "100 K": 11.9, "200 K": 19.8, "298 K": 22.4, "600 K": 24.3, "1000 K": 24.7}, "isochoric_specific_heat_at_298_K_J_per_g_K": 0.477, "mean_on_site_force_constant_N_per_m": {"Zr": 178, "Ti": 128, "S": 129}, "rms_displacement_along_one_axis_at_298_K_Å": {"Zr": 0.102, "Ti": 0.14, "S": 0.091}, "rms_displacement_along_one_axis_at_0_K_Å": {"Zr": 0.042, "Ti": 0.056, "S": 0.05}, "rms_displacement_by_axis_at_298_K_Å": {"Zr": {"a": 0.118, "b": 0.077, "c": 0.118}, "Ti": {"a": 0.184, "b": 0.128, "c": 0.111}, "S": {"a": 0.097, "b": 0.084, "c": 0.094}}}, "ground_state": {"method": "r²SCAN+rVV10", "program": "dft", "energy_above_hull_meV_per_atom": 19, "magnetic_order": "none"}, "notes_on_the_results": {"notes": ["The zone's boundary is listed only where a wave doubles the cell. The softest mode there has 40% of its kinetic energy on Zr, 36% on S and 24% on Ti, and moves the atoms mostly along b. Ti moves furthest.", "The spectrum has no gap wider than 6 cm⁻¹.", "The displacements are rough, since they rest on long waves that slide layers, chains or molecules past one another.", "The remaining notes are on the crystal's structure and ground state.", "At its size, the gap in r²SCAN+rVV10 is typically 20 to 40% too narrow, by our tests, and can be under half the real one."]}, "run_times": {"this_property": ["r²SCAN+rVV10 single point, 81 runs: from 8 s (9 atoms, 288 k-points) to 31 s (18 atoms, 144 k-points) on 16 vCPUs (AMD EPYC), summing to 28 min.", "r²SCAN DFPT permittivity and Born charges with their ground state (9 atoms, 225 k-points, further k-points of its own for the field's response): 38 s on 16 vCPUs (AMD EPYC).", "phonopy, phonon spectrum and thermal properties from given force constants (9 atoms): 3 s on 4 vCPUs (AMD EPYC).", "phonopy, phonon density of states from given force constants (9 atoms): 2 s on 4 vCPUs (AMD EPYC).", "phonopy, phonon dispersion from given force constants (9 atoms): 2 s on 4 vCPUs (AMD EPYC).", "Together these used 7.8 vCPU-hours."]}}